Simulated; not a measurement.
{"formula": "Ca6InSi2", "space_group": "Immm", "property": "relaxed structure and formation energy", "method": {"name": "r²SCAN", "program": "dft", "known_error": "On alloys and other crystals with few anions or none in our tests, it missed measured formation enthalpies by 0.05 eV per atom and volumes by 1.5% on average. Its competing phases and elements may have used any of our builds. Put on one zero, their energies agreed within 0.13 meV per atom in nine of ten, but about one magnetic run in fifty ended in another state."}, "notes": ["A learned potential took the relaxation's first steps, and DFT finished it. No distortion of lower symmetry was looked for, except any that an order of spins or orbitals brings, so the crystal may be unstable against one.", "The hull is built from a list of measured and predicted phases of these elements, in the same method. Most of those were relaxed by a learned potential and then loosely by DFT, which in a few left the potential's cell as it was.", "The states at the Fermi level are averaged over about 0.1 eV.", "A label such as Ca1 counts that element's sites, in the structure's order.", "The formation energy is relative to fcc Ca, tetragonal In and diamond Si.", "Our list of phases has no other structure of this formula, so none was compared."], "caution": "Some of these results are doubtful; see the notes after them.", "structure": {"cell": {"a": 9.985, "b": 9.899, "c": 10.849}, "sites": [["Ca", "8l", 0, 0.3132, 0.332], ["Ca", "8m", 0.1979, 0, 0.2465], ["Ca", "8n", 0.1823, 0.2803, 0], ["In", "2a", 0, 0, 0], ["In", "2c", 0.5, 0.5, 0], ["Si", "4e", 0.3355, 0, 0], ["Si", "4j", 0.5, 0, 0.3882]], "relaxed_in": "r²SCAN", "before_relaxation": {"source": "a calculated one from the Alexandria database", "space_group": "Immm", "cell": {"a": 9.828, "b": 9.973, "c": 10.887}, "sites": [["Ca", "8l", 0, 0.3065, 0.3257], ["Ca", "8m", 0.2018, 0, 0.2455], ["Ca", "8n", 0.1857, 0.2822, 0], ["In", "2a", 0, 0, 0], ["In", "2c", 0.5, 0.5, 0], ["Si", "4e", 0.3539, 0, 0], ["Si", "4j", 0.5, 0, 0.3879]]}}, "values": {"formation_energy_eV_per_atom": -0.469, "energy_above_hull_meV_per_atom": 51, "cohesive_energy_eV_per_atom": 3.16, "band_gap_eV": 0.0, "states_at_fermi_level_per_eV_per_atom": 0.48, "unenhanced_sommerfeld_coefficient_mJ_per_K2_per_mol_of_atoms": 1.13, "density_g_per_cm3": 2.55, "volume_Å3_per_atom": 29.79, "magnetic_order": "ferromagnetic", "kind_of_order_is_decided_in_this_method": false, "net_moment_μB_per_formula_unit": 1.52, "dimensions_of_bonding": 3, "is_polar": false, "nearest_neighbours_Å": {"Si–Si": 2.43, "Ca–Si": 3.01, "Ca–In": 3.32}, "neighbours": {"Ca1": "3 Si (1 at 3.02 and 2 at 3.07 Å), 1 In at 3.60 Å and 8 Ca at 3.64 to 3.79 Å", "Ca2": "2 Si at 3.01 and 3.39 Å, 2 In at 3.33 and 3.39 Å and 9 Ca at 3.64 to 3.95 Å", "Ca3": "3 Si (2 at 3.08 and 1 at 3.17 Å), 2 In at 3.32 and 3.85 Å and 7 Ca at 3.64 to 3.86 Å", "In1": "8 Ca (4 at 3.32 and 4 at 3.33 Å) and 2 Si at 3.35 Å", "In2": "12 Ca (4 at 3.39, 4 at 3.60 and 4 at 3.85 Å) [icosahedron]", "Si1": "8 Ca (2 at 3.01, 4 at 3.07 and 2 at 3.17 Å), 1 Si at 3.29 Å and 1 In at 3.35 Å", "Si2": "1 Si at 2.43 Å and 8 Ca (2 at 3.02, 4 at 3.08 and 2 at 3.39 Å)"}, "lowest_mixture_of_other_formulas": [{"formula": "Ca2Si", "space_group": "Pnma", "share_of_atoms": 0.4, "formation_energy_eV_per_atom": -0.544, "structure_is_from": "the Materials Project"}, {"formula": "Ca5InSi2", "space_group": "I4/mcm", "share_of_atoms": 0.356, "formation_energy_eV_per_atom": -0.559, "structure_is_by_analogy": true}, {"formula": "Ca8In3", "space_group": "P-1", "share_of_atoms": 0.244, "formation_energy_eV_per_atom": -0.423, "structure_is_from": "the Materials Project"}], "energy_above_that_mixture_meV_per_atom": 51}, "notes_on_the_results": {"notes": ["The magnetic order is undecided, since a rougher run with opposed spins, which are slight within the atomic spheres, ended near or below parallel spins and wasn't followed up. DFT often gives a metal weak moments that the real one lacks, so this one's may not be real."]}, "run_times": {"relaxation_and_ground_state": ["The learned potential PET-MAD, first guess at the structure, which DFT may not use (18 atoms): 29 s on 4 vCPUs (Intel Xeon).", "r²SCAN single point, 2 runs (18 atoms): 16 s (72 k-points, light settings) and 22 s (3×3×3 k-mesh, spin-polarised) on 4 vCPUs (AMD EPYC).", "r²SCAN single point, 11 runs (18 atoms): from 9 s (72 k-points, spin-polarised, light settings) to 74 s (192 k-points, spin-polarised) on 16 vCPUs (AMD EPYC), summing to 3.9 min.", "r²SCAN relaxation, 2 runs (18 atoms, 72 k-points): 14 s (5 steps) and 38 s (spin-polarised, 7 steps) on 16 vCPUs (AMD EPYC).", "r²SCAN single point with band energies (18 atoms, 192 k-points, bands at 90 k-points, spin-polarised): 42 s on 16 vCPUs (AMD EPYC).", "Together these used 91 vCPU-minutes."]}}